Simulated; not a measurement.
{"material": "amorphous Sb₂₄As₅Te₄₅.₄S₂₅.₆", "family": "chalcogenide glasses", "design": {"Ge": 0, "As": 5, "Sb": 24, "Si": 0, "Ga": 0, "chalcogens": {"Te": 64, "S": 36}}, "nominal_atomic_percent": {"Sb": 24, "As": 5, "Te": 45.44, "S": 25.56}, "method": "A learned potential (a NEP fitted to r²SCAN-D3) cooled 16 melts of about 400 atoms from 1400 K at 0.5 K/ps in LAMMPS. The melts were cooled under 0.1 GPa, which was then released. The densities and neighbours are the potential's, at 300 K, over the 16 that stayed amorphous. The mean coordination counts an atom's neighbours, which lie within 1.18 times the sum of the covalent radii. The neighbours are counted in the same way. The rest are means over small cells, which the potential quenched faster. r²SCAN-D3 in the DFT code relaxed the atoms without spin, in a cell whose volume the potential had set, and HSE06 was run on the result. A gap lies between a cell's highest filled and lowest empty levels at Γ. The gap without tail states leaves about four orbitals per hundred atoms out of each band. The formation energy is from the elements' crystals, with no correction. The quench is many orders of magnitude faster than any real melt's, and the glass has no hydrogen or pores, so a deposited film may be denser or lighter. This composition may crystallise or unmix when it is really melted. In tests r²SCAN-D3 lowered the potential's resting cells by 20 to 75 meV/atom, so the potential's structures are approximate. No glass with Sb and without Ge was compared with measurements. In such selenides this potential has given Sb four Se at 2.72 Å, where measured Ge–Ga–Sb–Se glasses have three at 2.58 Å, so this network may be its artefact.", "check_against_measurements": {"summary": "This method's density was compared with 44 bulk chalcogenide glasses. It was 5% low on average and 12% low at worst, and a change between any two was off by 4.4% (root mean square). Between like glasses of one series it did no better than keeping the volume of an atom constant. The error follows the composition, for a reason that is unchecked. Ge–As–Se glasses with at most 25% Ge and at least 60% Se were 6 to 10% too light and GeS₂ 12%, while selenides with 33 to 40% Ge were within 2%, glasses with Ga within about 3%, and tellurides 0 to 5% too light. The number density is the same quantity over the known mean mass, so it has the same errors. No deposited film was compared, and nor was any gap, formation energy or coordination number.", "properties": {"density": {"bar": "met", "least_change_taken_as_resolved": "13%"}, "number density": {"bar": "met", "least_change_taken_as_resolved": "13%"}}}, "density_g_per_cm3": {"mean": 5.182, "standard_error": 0.006}, "atoms_per_nm3": {"mean": 31.476, "standard_error": 0.032}, "mean_coordination": {"mean": 2.647, "standard_error": 0.012}, "formation_energy_ev_per_atom": {"mean": -0.04, "standard_error": 0.003}, "r2scan_gap_ev": {"mean": 0.407, "standard_error": 0.061}, "r2scan_gap_without_tail_states_ev": {"mean": 1.091, "standard_error": 0.026}, "hse06_gap_ev": {"mean": 0.612, "standard_error": 0.088}, "hse06_gap_without_tail_states_ev": {"mean": 1.418, "standard_error": 0.029}, "each_glass_density_g_per_cm3": [5.221, 5.214, 5.157, 5.188, 5.163, 5.189, 5.185, 5.207, 5.163, 5.186, 5.194, 5.179, 5.189, 5.146, 5.144, 5.185], "neighbours": {"As": {"As": {"number": 0.2, "distance_angstrom": 2.522}, "Sb": {"number": 0.078, "distance_angstrom": 2.773}, "S": {"number": 1.094, "distance_angstrom": 2.268}, "Te": {"number": 1.672, "distance_angstrom": 2.714}}, "Sb": {"As": {"number": 0.016, "distance_angstrom": 2.773}, "Sb": {"number": 0.005, "distance_angstrom": 3.053}, "S": {"number": 1.965, "distance_angstrom": 2.523}, "Te": {"number": 1.531, "distance_angstrom": 3.008}}, "S": {"As": {"number": 0.214, "distance_angstrom": 2.268}, "Sb": {"number": 1.845, "distance_angstrom": 2.523}, "Te": {"number": 0.012, "distance_angstrom": 2.502}}, "Te": {"As": {"number": 0.184, "distance_angstrom": 2.714}, "Sb": {"number": 0.808, "distance_angstrom": 3.008}, "S": {"number": 0.007, "distance_angstrom": 2.502}, "Te": {"number": 1.468, "distance_angstrom": 2.922}}}, "small_cells": {"asked": 6, "relaxed": 6, "with_hse06": 6, "whose_relaxation_ended_early": 0, "with_crystalline_order": 0}, "run_times": ["a learned potential's quench at 0.5 K/ps in LAMMPS, 4 melts to a run, 4 runs (399 to 401 atoms): 6,592 to 6,967 s each on 4 vCPUs (AMD EPYC).", "a learned potential's quench of 6 small cells in LAMMPS (82 atoms): 261 s on 4 vCPUs (AMD EPYC).", "r²SCAN-D3 relaxation, 6 runs (77 to 83 atoms): 145 to 732 s each on 16 vCPUs (AMD EPYC).", "r²SCAN-D3 single point, 6 runs (77 to 83 atoms): 9 to 30 s each on 16 vCPUs (AMD EPYC, Intel Xeon).", "HSE06 single point, 6 runs (77 to 83 atoms): 23 to 60 s each on 16 vCPUs (AMD EPYC, Intel Xeon)."]}